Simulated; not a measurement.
{"formula": "BaAs", "space_group": "P-62m", "property": "spin–orbit splittings at the band edges", "method": {"name": "r²SCAN with spin–orbit coupling", "program": "dft", "known_error": "In our tests on 11 semiconductors with no atom heavier than tellurium, r²SCAN's split-off energies were typically 5% under the measured ones (in Carrier and Wei, arXiv:cond-mat/0403409), while its gaps are usually too narrow, and its spin splittings have had only one test against measurement (Sakano et al., arXiv:1205.3005)."}, "notes": ["The bands, and so the gap, were made self-consistent with spin–orbit coupling, with no atom moved."], "caution": "The crystal's structure or ground state is in some doubt; see the notes after the results.", "structure": {"cell": {"a": 8.707, "c": 6.535}, "sites": [["Ba", "3f", 0.3066, 0, 0], ["Ba", "3g", 0.6424, 0, 0.5], ["As", "2e", 0, 0, 0.3108], ["As", "4h", "1/3", "2/3", 0.1951]], "relaxed_in": "r²SCAN+rVV10", "starting_structure": "a calculated one, made by putting other elements into a structure from the Materials Project or the Crystallography Open Database and relaxing it with the learned potential PET-OMat"}, "values": {"r²SCAN_gap_without_the_coupling_eV": 0.62, "r²SCAN_gap_with_the_coupling_eV": 0.55, "valence_top_at": "Γ", "conduction_bottom_at": "A", "valence_spin_splitting_meV": 0, "valence_spin_splitting_coefficient_α_eV_Å": "under 0.05", "conduction_spin_splitting_meV": 0, "conduction_spin_splitting_coefficient_α_eV_Å": "under 0.05"}, "ground_state": {"method": "r²SCAN+rVV10", "program": "dft", "energy_above_hull_meV_per_atom": 1, "magnetic_order": "none"}, "notes_on_the_results": {"notes": ["Without the coupling, neither edge is a threefold level that lies clear of the other bands, so no split-off energy is given.", "Spins at the valence edge: the band's two branches lie within 1 meV of each other. Near Γ they have no splitting that is linear in k, or one with a coefficient under 0.05 eV Å. The fit gives about 0.012, which is too small to be resolved here.", "Spins at the conduction edge: the band's two branches lie within 1 meV of each other. Near A they have no splitting that is linear in k, or one with a coefficient under 0.05 eV Å.", "The remaining notes are on the crystal's structure and ground state.", "At its size, the gap in r²SCAN+rVV10 is typically 20 to 40% too narrow, by our tests, and can be under half the real one."]}, "run_times": {"this_property": ["r²SCAN single point, 2 runs (12 atoms): 21 s (36 k-points) and 47 s (150 k-points) on 4 vCPUs (AMD EPYC).", "r²SCAN single point with band energies, 2 runs (12 atoms, 80 k-points): 18 s (bands at 6 k-points) and 42 s (bands at 35 k-points) on 4 vCPUs (AMD EPYC).", "r²SCAN+SOC single point with band energies (12 atoms, 36 k-points, with a search for the band edges over many further k-points): 65 s on 16 vCPUs (AMD EPYC).", "Together these used 26 vCPU-minutes."]}}